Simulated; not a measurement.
{"formula": "KBaBP2O8", "space_group": "Cc", "property": "refractive index and optical absorption", "method": {"name": "r²SCAN by independent particles, moved to HSE06's gap, without excitons, local fields, phonons or spin–orbit coupling", "program": "dft", "known_error": "In our tests on 54 crystals with direct gaps over 1.2 eV, it missed the refractive index measured below the gap by 3% on average, while Abbe numbers were about a quarter too high, and absorption near the edge was often only half the measured."}, "notes": ["The onsets share the error of HSE06's gap. In our tests on 19 crystals other than halides to which it gave over 6 eV, HSE06 missed the measured gap, mostly an edge of absorption, by 0.65 eV on average, and was usually too narrow.", "The remaining notes are on the crystal's structure and ground state.", "The gap in r²SCAN is typically 20 to 30% too narrow, by our tests."], "values": {"refractive_index_at_long_wavelengths": 1.58, "electronic_permittivity": 2.49, "refractive_index_at_589_nm": 1.59, "refractive_index_at_589_nm_by_polarisation": {"nearly perpendicular to the ab plane": 1.58, "at 3° from a": 1.59, "along b": 1.6}, "birefringence_at_long_wavelengths": 0.017, "birefringence_at_589_nm": 0.017, "abbe_number": 81, "onset_of_direct_absorption_at_1_per_μm_eV": 7.99, "onset_above_band_gap_eV": 0.79, "onset_of_direct_absorption_at_10_per_μm_eV": 8.67, "direct_absorption_at_589_nm_per_μm": 0, "efficiency_of_an_ideal_solar_cell_0.5_μm_thick_by_direct_absorption_percent": 0.0}, "structure": {"cell": {"a": 10.176, "b": 10.166, "c": 8.723, "beta": 124.07}, "sites": [["K", "4a", 0, 0.0733, 0], ["Ba", "4a", 0.1139, 0.3105, 0.4979], ["B", "4a", 0.4274, 0.1347, 0.2452], ["P", "4a", 0.2492, 0.3273, 0.9907], ["P", "4a", 0.3549, 0.0711, 0.4993], ["O", "4a", 0.0708, 0.2856, 0.8494], ["O", "4a", 0.1784, 0.0617, 0.4087], ["O", "4a", 0.2659, 0.4653, 0.0623], ["O", "4a", 0.2946, 0.2252, 0.1486], ["O", "4a", 0.3382, 0.3037, 0.9003], ["O", "4a", 0.4003, 0.0469, 0.3561], ["O", "4a", 0.4237, 0.1979, 0.6072], ["O", "4a", 0.4491, 0.0511, 0.1248]], "relaxed_in": "r²SCAN", "starting_structure": "a calculated one from the Materials Project"}, "ground_state": {"method": "r²SCAN", "program": "dft", "energy_above_hull_meV_per_atom": 0, "magnetic_order": "none"}, "notes_on_the_results": {"notes": ["Every transition is moved up by 1.11 eV, which makes the least direct gap 7.24 eV, as in HSE06. The band gap in HSE06 is 7.20 eV, and without phonons nothing is absorbed between the two.", "The transition across r²SCAN's least direct gap, at Γ, is weak: its Kane energy 2|p|²/m is 0.17 eV, as a mean over polarisations. That is summed over the 2 transitions within about 0.03 eV of the lowest. The first transition at that point whose mean Kane energy is 1 eV or more lies 1.25 eV higher.", "Direct absorption that is under 1 per μm, but can still matter in a thick piece, begins at the least direct gap of 7.24 eV.", "Some polarisation reaches 1 per μm at 7.81 eV, and at 8.22 eV all of them do, a spread of 0.41 eV. The first polarisation lies at 58° from a and the last at 26° from a, 84° apart.", "Up to 14 eV, the mean ε₂, smoothed by 0.1 eV, has peaks of 2.1 at 10.0 eV and 2.7 at 12.1 eV."]}, "run_times": {"this_property": ["HSE06 single point with band energies (26 atoms, 16 k-points, bands at 3 k-points): 35 s on 16 vCPUs (Intel Xeon).", "r²SCAN single point with independent-particle optics (26 atoms, 48 k-points, 175 bands, k·p interpolation between the k-points): 3.3 min on 4 vCPUs (Intel Xeon).", "r²SCAN single point with independent-particle optics (26 atoms, 48 k-points, 1 k-point for the optics, 65 empty bands): 95 s on 4 vCPUs (Intel Xeon).", "Together these used 29 vCPU-minutes."]}}